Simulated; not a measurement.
{"formula": "GeSe2", "space_group": "P2_1/c", "property": "lattice thermal conductivity", "of": {"temperature_K": 600}, "method": {"name": "the phonons' Boltzmann equation with three-phonon, four-phonon and isotope scattering, and wave-like tunnelling between branches, on forces from r²SCAN+rVV10", "program": "The DFT code, phono3py 4.13 and FourPhonon 1.3, with our own scripts for the force constants", "known_error": "Our test against measurement left out runs that failed such a check."}, "notes": ["An element's sites are numbered in the order in which the structure lists them.", "Wavevectors q are in the reciprocal axes of the conventional cell.", "The remaining notes are on the crystal's structure and ground state.", "A real form can lie above another if it is made at high pressure or temperature. DFT can also misrank two forms, as r²SCAN puts rutile above anatase, and hcp Co above bcc.", "The gap in r²SCAN+rVV10 is typically 20 to 30% too narrow, by our tests."], "caution": "Some of these results are doubtful; see the notes after them.", "values": {"conductivity_W_per_m_K": null}, "structure": {"cell": {"a": 7.035, "b": 16.937, "c": 11.844, "beta": 90.84}, "sites": [["Ge", "4e", 0.1708, 0.1492, 0.2772], ["Ge", "4e", 0.1592, 0.5005, 0.2994], ["Ge", "4e", 0.342, 0.1537, 0.7216], ["Ge", "4e", 0.326, 0.6903, 0.2269], ["Se", "4e", 0.0824, 0.6605, 0.0948], ["Se", "4e", 0.1585, 0.2449, 0.1334], ["Se", "4e", 0.174, 0.0223, 0.1927], ["Se", "4e", 0.2296, 0.116, 0.9019], ["Se", "4e", 0.2774, 0.0358, 0.6195], ["Se", "4e", 0.326, 0.6775, 0.791], ["Se", "4e", 0.3278, 0.6071, 0.3863], ["Se", "4e", 0.4259, 0.1705, 0.4034]], "relaxed_in": "r²SCAN+rVV10", "starting_structure": "a calculated one from the Materials Project"}, "ground_state": {"method": "r²SCAN+rVV10", "program": "dft", "energy_above_hull_meV_per_atom": 9, "magnetic_order": "none"}, "notes_on_the_results": {"notes": ["The conductivity isn't settled, since much of the heat would pass by tunnelling between modes, which this method overestimates in a crystal of weakly bound layers, chains or molecules.", "The solution itself came to 0.39 W/(m K), as a mean over directions. That and the figures below may be far off, and count as no values. The force constants were fitted to the forces in 70 randomly displaced supercells, with Born charges found by perturbation theory with r²SCAN.", "By direction, the solution came to 0.48 W/(m K) along a, 0.49 along b and 0.19 along c. The lowest isn't settled, since much of it is tunnelling between modes, which this method overestimates across weakly bound layers or chains.", "The heat capacity is 1.39 MJ/(m³ K). In displacements as large as classical thermal motion's, the cubic forces are 24% of the harmonic ones. The strongest bonds set that figure, which says little of a loosely held atom. Over all the modes, most of which carry little heat, the phonons' widths are on average 5.0% of their frequencies, and would be 2.5% without four-phonon scattering. Four-phonon collisions make 28% of the scattering of those that carry the heat.", "Half of the heat is carried by phonons below 26 cm⁻¹, and nine tenths below 140, in a spectrum that reaches 332 and whose widest gap runs from 214 to 243. Half is carried by free paths of over 3.1 nm, in modes that hold 1.5% of the heat capacity. Half is carried by phonons that are faster than 1.1 km/s, and half by those that live longer than 3.6 ps. These medians follow whichever modes still carry the heat, so more scattering can raise them.", "By frequency, in steps of 50 cm⁻¹ from zero, the shares of the heat are 61, 14, 15, 4, 1 and 3%, with 2% above 300. By branch, counted from the lowest at each wavevector, the first 6 carry 17, 20, 8, 3, 2 and 2%, and the other 138 together 47%.", "These are the 8 modes with the largest shares of the heat on this mesh of 105 wavevectors, each with its number of equivalent wavevectors, its frequency, speed and lifetime, and their joint share: branch 2 at q = (1/7, 0, 0), ×2, 12 cm⁻¹, 1.7 km/s, 30 ps, 4.7%; branch 2 at q = (0, 1/3, 0), ×2, 12 cm⁻¹, 1.7 km/s, 23 ps, 3.6%; branch 2 at q = (0, 1/3, 1/5), ×4, 14 cm⁻¹, 1.6 km/s, 14 ps, 2.8%; branch 3 at q = (0, 0, 1/5), ×2, 11 cm⁻¹, 1.9 km/s, 16 ps, 2.4%; branch 2 at q = (1/7, 0, −1/5), ×2, 13 cm⁻¹, 1.6 km/s, 19 ps, 2.1%; branch 2 at q = (1/7, 0, 1/5), ×2, 13 cm⁻¹, 1.6 km/s, 18 ps, 1.9%; branch 1 at q = (0, 1/3, 1/5), ×4, 12 cm⁻¹, 1.4 km/s, 12 ps, 1.9%; branch 1 at q = (0, 1/3, 0), ×2, 7 cm⁻¹, 1.1 km/s, 22 ps, 1.6%. The modes nearest Γ also stand for the longer waves that the mesh misses, so their shares, and those of the lowest frequencies, depend on the mesh. The four-phonon rates are sampled at random, so the lifetime and share of a mode that is scattered mostly that way can be far off.", "It would be 27% higher without four-phonon scattering, 1% higher with one isotope of each element, and the same by relaxation times, which treat every collision as resisting the flow. Tunnelling between modes gives 45% of it, or 0.17 W/(m K), which is left out of the shares of the heat above. Our own correction for the longest sound waves, which phono3py's mesh samples poorly, gives 8% of the conductivity. In grains of 100 nm, whose walls scatter every phonon, it is 0.36 W/(m K), or 92% as much. That includes 0.17 W/(m K) of tunnelling, which was calculated again with the walls' scattering added to the modes' widths. Of the heat in those grains, tunnelling aside, half is carried below 30 cm⁻¹ and nine tenths below 155, and the lowest three branches carry 39%. Tunnelling isn't calculated again for the mean values without four-phonon scattering and with one isotope of each element, but is held at 0.17 W/(m K).", "By the fitted force constants, the lowest optical mode at Γ is 18 cm⁻¹, with 74% of its kinetic energy on Se (20% on Se6 and 10% on Se1) and 26% on Ge; and the lowest mode of the waves that double the cell, at q = (0, 1/2, 0), is 11 cm⁻¹, moving the atoms mostly along c, with 70% of its kinetic energy on Se (12% on Se6) and 30% on Ge. Under 40 cm⁻¹ the fit can be off by tens of cm⁻¹, and can hide a weak instability. A mode can be low because its atoms are heavy, so these shares needn't show which atom is held most loosely.", "At 600 K its phonons are strongly damped. Heat then also shifts their frequencies, which is left out, and can change the value by a third or more.", "A separate calculation of its harmonic spectrum, by frozen waves, found no imaginary mode at its own wavevectors.", "The remaining notes are on the crystal's structure and ground state.", "The crystal lies 9 meV per atom above another structure of this formula, one from the Materials Project in space group I-42d, whose strongest bonds, judged by their lengths, form a three-dimensional network."]}, "run_times": {"this_property": ["Drawing of randomly displaced supercells: 6 s on 4 vCPUs (AMD EPYC).", "r²SCAN+rVV10 single point, 69 runs: from 45 s (144 atoms, 2 k-points) to 2.9 min (240 atoms, 3 k-points) on 16 vCPUs, summing to 1.7 h.", "r²SCAN+rVV10 single point, 5 runs (2 k-points): from 4 s (144 atoms) to 5 s (240 atoms) on one H100 GPU, summing to 23 s.", "r²SCAN DFPT permittivity and Born charges with their ground state (48 atoms, 12 k-points, 30-point k-mesh for the density and further k-points of its own for the field's response): 14 min on 16 vCPUs (Intel Xeon).", "phono3py and FourPhonon, phonon Boltzmann transport with three-phonon scattering and randomly sampled four-phonon processes, after a fit of force constants to given forces (48 atoms, 105 three-phonon q-points): 27 min on 16 vCPUs (AMD EPYC).", "Together these used 38 vCPU-hours and 23 s of an H100."]}}